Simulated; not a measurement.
{"formula": "C6H8AgIN2", "space_group": "P-1", "property": "Seebeck coefficient against doping and temperature", "of": {"carriers": "holes"}, "method": {"name": "Boltzmann equation at a constant relaxation time, on HSE06's bands with spin–orbit coupling, as our own script fitted them to its levels and r²SCAN's", "program": "The DFT code and BoltzTraP2 26.3.1", "known_error": "In our only tests with gaps over 1 eV in r²SCAN, on three oxides and TiCoSb, whose gaps reach 2.2 eV, it fell short of all 14 measured coefficients, typically by a third. Our checks add no k-points between the lines that a note describes, so a value can occasionally be off by several times what they show, above all where many bands cross near an edge, as in a supercell."}, "notes": ["Each mass is that of one parabolic band with as many holes and the same conductivity or Seebeck coefficient.", "While one sign of carrier conducts, the coefficient depends on how the relaxation time changes with energy, and not on its length. The second set of values has scattering in proportion to the density of states, which in doped crystals missed measurements by more, nearly always falling short, and sometimes had the wrong sign.", "The highest power factor is sought among the dopings of 10¹⁷ to 10²¹ per cm³ that give the coefficient the carriers' own sign, and leave the Fermi level within 0.5 eV of the gap.", "Doping only moves the Fermi level in the static crystal's bands, which is crude at 10²¹ per cm³. Phonon drag and polarons are left out, and whether the crystal can be so doped or so heated isn't calculated.", "The remaining notes are on the crystal's structure and ground state.", "r²SCAN+rVV10 puts Cu's and Ag's filled d levels too high, so such a compound's gap is typically 0.6 to 1.1 eV too narrow, and can close."], "caution": "Some of these results are doubtful; see the notes after them.", "values": {"net_doping_per_cm3": [1e+18, 1e+19, 1e+20, 1e+21], "seebeck_coefficient_microvolt_per_K": {"300 K": [621, 422, 222, 17], "600 K": [654, 456, 255, 35], "900 K": [671, 472, 272, 57]}, "seebeck_coefficient_with_scattering_by_density_of_states_microvolt_per_K": {"300 K": [648, 450, 252, 29], "600 K": [683, 484, 283, 43], "900 K": [690, 491, 289, 52]}, "seebeck_coefficient_by_axis_microvolt_per_K": {"best conducting": {"300 K": [623, 424, 224, 17], "600 K": [655, 457, 256, 34], "900 K": [671, 473, 272, 55]}, "second": {"300 K": [541, 342, 136, null], "600 K": [null, null, null, null], "900 K": [null, null, null, null]}, "third": {"300 K": [null, null, null, null], "600 K": [null, null, null, null], "900 K": [null, null, null, null]}}, "conductivity_over_relaxation_time_1e18_per_ohm_m_s": {"300 K": [0.019, 0.19, 1.9, 15], "600 K": [0.018, 0.18, 1.7, 14], "900 K": [0.016, 0.16, 1.6, 12]}, "conductivity_over_relaxation_time_by_axis_1e18_per_ohm_m_s": {"best conducting": {"300 K": [0.056, 0.56, 5.5, 45], "600 K": [0.052, 0.52, 5.1, 41], "900 K": [0.048, 0.47, 4.7, 37]}, "second": {"300 K": [0.0015, 0.015, 0.12, null], "600 K": [null, null, null, null], "900 K": [null, null, null, null]}, "third": {"300 K": [null, null, null, null], "600 K": [null, null, null, null], "900 K": [null, null, null, null]}}, "fermi_level_below_the_valence_band_top_eV": {"300 K": [-0.14, -0.08, -0.01, 0.17], "600 K": [-0.31, -0.19, -0.06, 0.17], "900 K": [-0.48, -0.31, -0.12, 0.16]}, "conductivity_mass_in_electron_masses": {"300 K": [1.5, 1.5, 1.5, 1.9], "600 K": [1.6, 1.6, 1.6, 2.0], "900 K": [1.8, 1.8, 1.8, 2.3]}, "seebeck_mass_in_electron_masses": {"300 K": [2.7, 2.7, 2.5, 0.55], "600 K": [1.7, 1.7, 1.6, 0.58], "900 K": [1.3, 1.3, 1.3, 0.64]}, "highest_power_factor_over_relaxation_time_1e10_W_per_m_K2_s": {"300 K": 9.7, "600 K": 13, "900 K": 14}, "doping_at_that_power_factor_per_cm3": {"300 K": 2e+20, "600 K": 2e+20, "900 K": 2e+20}, "seebeck_coefficient_at_that_power_factor_microvolt_per_K": {"300 K": 184, "600 K": 189, "900 K": 192}, "gap_of_these_bands_eV": 3.3}, "structure": {"cell": {"a": 4.496, "b": 9.459, "c": 10.604, "alpha": 111.92, "beta": 94.2, "gamma": 96.03}, "sites": [["Ag", "2i", 0.2349, 0.028, 0.4236], ["C", "2i", 0.1583, 0.2194, 0.1358], ["C", "2i", 0.3073, 0.3448, 0.2474], ["C", "2i", 0.3807, 0.6007, 0.9064], ["C", "2i", 0.4596, 0.7807, 0.1565], ["C", "2i", 0.4576, 0.563, 0.7745], ["C", "2i", 0.4592, 0.2709, -0.0126], ["N", "2i", 0.2308, 0.1821, 0.0085], ["N", "2i", 0.3325, 0.9263, 0.197], ["H", "2i", -0.0299, 0.1456, 0.1483], ["H", "2i", 0.1427, 0.9114, 0.1309], ["H", "2i", 0.1961, 0.5323, 0.9272], ["H", "2i", 0.238, 0.3694, 0.3482], ["H", "2i", 0.2956, 0.6935, 0.1671], ["H", "2i", 0.335, 0.4639, 0.6901], ["H", "2i", 0.3401, 0.2026, 0.7712], ["H", "2i", 0.4835, 1.0082, 0.187], ["I", "2i", 0.1854, 0.7631, 0.496]], "relaxed_in": "r²SCAN+rVV10", "starting_structure": "a measured one from the Crystallography Open Database"}, "ground_state": {"method": "r²SCAN+rVV10", "program": "dft", "energy_above_hull_meV_per_atom": 175, "magnetic_order": "none"}, "notes_on_the_results": {"notes": ["The bands are r²SCAN's, corrected by a fit to HSE06's own levels at 38 k-points. Near the edges the fit misses a point that is left out of it by about 3 meV, on average.", "The bands have a gap of 3.30 eV, against a gap of 2.53 eV in r²SCAN with spin–orbit coupling.", "Within 0.3 eV of their top, the valence bands have maxima at Γ (one valley).", "The sums count the calculated bands' states within 1.2 eV of the band edges, with BoltzTraP2's limit on the Fermi function's argument (fd._FD_XMAX) set to 60. For the second set, our script finds the mean squared velocity at each energy in bins of 0.005 meV, on up to eight randomly shifted k-meshes.", "BoltzTraP2 interpolated the bands from 1,444 k-points that symmetry leaves distinct, and misses further points near the edges by about 1 meV. The crystal's lattice planes lie up to 9.8 Å apart, so each k-point near a band edge was put on a line of 16 across the zone, at right angles to those planes. As a check, the sums were repeated with lines of half as many, and with a Fourier series that is smoother from one line to the next, each time with other random shifts. That changes the given tables of Seebeck coefficients and conductivities by 1% or less, with a coefficient's size taken as at least 86 μV/K and at most 500. The values along an axis are null wherever it conducts under 2% as well as the best, since the fit's errors of a few meV can exceed the bands' own dispersion along it.", "The values without an axis are for grains of all orientations side by side. In so low a symmetry the axes are the conductivity's principal ones, which are found anew at each doping and temperature. It can conduct under 5% as well along the second and along the third as it does at best, so the coefficient there is of little use.", "The remaining notes are on the crystal's structure and ground state.", "The crystal's relaxation moved far from the starting structure.", "Its volume ends 7% smaller and its cell's b ends 8% shorter than in the measured structure from which it began. The calculation leaves out thermal and zero-point expansion."]}, "run_times": {"this_property": ["r²SCAN single point, 2 runs (36 atoms): 10 s (24 k-points) and 22 s (112 k-points) on 16 vCPUs (AMD EPYC).", "r²SCAN single point with band energies, 3 runs (36 atoms, 24 k-points): from 10 s (bands at 15 k-points) to 18 s (bands at 68 k-points) on 16 vCPUs (AMD EPYC), summing to 40 s.", "r²SCAN+SOC single point with band energies, 9 runs (36 atoms, 24 k-points): from 22 s (bands at 4 k-points) to 3.0 min (bands at 59 k-points) on 16 vCPUs (Intel Xeon), summing to 14 min.", "Gaussian-process model of a hybrid's correction to the bands, 3 runs: 2 to 3 s each on 4 vCPUs (AMD EPYC), summing to 7 s.", "HSE06+SOC single point with band energies, 3 runs (36 atoms, 12 k-points, light settings): from 1.9 min (bands at 9 k-points) to 3.3 min (bands at 12 k-points) on 32 vCPUs (Intel Xeon), summing to 8.2 min.", "r²SCAN+SOC single point with band energies, 11 runs (36 atoms, 24 k-points): from 60 s to 7.4 min (both of those: bands at 92 k-points) on 16 vCPUs (Intel Xeon), summing to 35 min.", "BoltzTraP2, band interpolation and Boltzmann transport, 3 runs (36 atoms, 10 bands): from 17 s (724 irreducible k-points) to 24 s (1,444 irreducible k-points) on 4 vCPUs (AMD EPYC), summing to 61 s.", "BoltzTraP2, band interpolation and search for valleys (36 atoms, 10 bands, 436 irreducible k-points): 5 s on 4 vCPUs (AMD EPYC).", "Together these used 18 vCPU-hours."]}}